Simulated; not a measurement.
{"series": "adsorption of a growth species, as the face changes (reaction: GaCH₃(g) → GaCH₃*; crystal: GaN; cover: H)", "what_changes": "the face", "about": "These values are gathered from the members' own records, and the series may have further members that aren't given here. A pair of members is compared in the methods that have both. The methods disagree on it if two put it in opposite orders, each by more than any stated margin, and it's otherwise too close to tell if one is within that margin. Signs are counted likewise. A percentage is null where the mean size is within the margin. Agreement between methods doesn't show that they're right.", "quantities": [{"quantity": "the adsorption energy, in eV", "methods_and_checks": ["Plane-wave PAW DFT on slabs in the DFT code, with no zero-point terms. A learned potential proposed the structures, r²SCAN+rVV10 converged them, and any other method is a single point on those. This sort of step hasn't been checked against measurements. Where 17 of our saddles' energies from the gas were set against experiments, mostly for small molecules on silicon and metals, r²SCAN+rVV10 was off by 0.38 eV on average (70% of their mean size), and too low in 16. On the same structures the error was 0.30 eV (55%) in rev-vdW-DF2, 0.28 eV (51%) in RPBE. RPBE has no dispersion term, so can put a state that dispersion binds, as it does a large adsorbed molecule, far too high. The methods' agreement is therefore also counted without it."], "members": [{"member": "(000-1), with one top atom in four uncovered", "r²SCAN+rVV10": -1.35, "HSE06-D3(BJ)": -1.42, "rev-vdW-DF2": -1.12, "RPBE": -0.45, "ωB97M-V": -1.24}, {"member": "(0001), with one top atom in four uncovered", "r²SCAN+rVV10": -2.5, "HSE06-D3(BJ)": -2.52, "rev-vdW-DF2": -2.09, "RPBE": -1.57, "ωB97M-V": -2.2}, {"member": "(0001)-2×2 with N adatoms", "note": "Its own record lists a doubt. It opens a bond of the surface's as it binds.", "r²SCAN+rVV10": -2.53, "HSE06-D3(BJ)": -2.58, "rev-vdW-DF2": -2.09, "RPBE": -1.59, "ωB97M-V": -2.39}], "agreement": {"margin": 0.03, "all methods but RPBE": {"on_each_member's_sign": {"agree": 3, "disagree": 0}, "on_each_pair's_order": {"agree": 2, "disagree": 0, "too_close_to_tell": 1}}, "all methods": {"on_each_member's_sign": {"agree": 3, "disagree": 0}, "on_each_pair's_order": {"agree": 2, "disagree": 0, "too_close_to_tell": 1}}, "HSE06-D3(BJ) against r²SCAN+rVV10": {"on_each_member's_sign": {"agree": 3, "disagree": 0}, "on_each_pair's_order": {"agree": 2, "disagree": 0, "too_close_to_tell": 1}, "mean_difference": -0.0467, "mean_absolute_difference_as_percent_of_the_mean_size": 2.2, "mean_absolute_difference_in_changes_between_members_as_percent_of_their_mean_size": 4.2}, "rev-vdW-DF2 against r²SCAN+rVV10": {"on_each_member's_sign": {"agree": 3, "disagree": 0}, "on_each_pair's_order": {"agree": 2, "disagree": 0, "too_close_to_tell": 1}, "mean_difference": 0.36, "mean_absolute_difference_as_percent_of_the_mean_size": 16.9, "mean_absolute_difference_in_changes_between_members_as_percent_of_their_mean_size": 17.8}, "ωB97M-V against r²SCAN+rVV10": {"on_each_member's_sign": {"agree": 3, "disagree": 0}, "on_each_pair's_order": {"agree": 2, "disagree": 0, "too_close_to_tell": 1}, "mean_difference": 0.183, "mean_absolute_difference_as_percent_of_the_mean_size": 8.6, "mean_absolute_difference_in_changes_between_members_as_percent_of_their_mean_size": 16.1}, "RPBE against r²SCAN+rVV10": {"on_each_member's_sign": {"agree": 3, "disagree": 0}, "on_each_pair's_order": {"agree": 2, "disagree": 0, "too_close_to_tell": 1}, "mean_difference": 0.923, "mean_absolute_difference_as_percent_of_the_mean_size": 43.4, "mean_absolute_difference_in_changes_between_members_as_percent_of_their_mean_size": 3.4}}}]}